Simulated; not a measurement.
{"formula": "Cu3MgFe2O8", "space_group": "R-3m", "property": "plasma frequency and Fermi velocity", "method": {"name": "r²SCAN+U (U = 3 eV on Cu and 2.5 eV on Fe)", "program": "The DFT code and BoltzTraP2 26.3.1", "known_error": "In our tests on 28 metals, its plasma frequencies missed the measured ones by 13% in the median and were mostly too high, most of all in the magnets Fe and FeSn, at 1.7 and 2.6 times the measured."}, "notes": ["BoltzTraP2 interpolated the bands from 146 irreducible k-points. The sums over the Fermi surface are at 300 K, without spin–orbit coupling. The plasma frequency is Drude's, unscreened. All electrons are taken to have one mean free path λ, which isn't calculated. Correlations that make electrons heavier are left out.", "These figures depend on the U, and this method can leave a real Mott insulator metallic.", "These are the figures of the magnetic order that is given, and can change much with that order.", "The remaining notes are on the crystal's structure and ground state.", "r²SCAN+U can choose the wrong magnetic order, or give one to a crystal that really has none."], "caution": "The crystal's structure or ground state is in some doubt; see the notes after the results.", "structure": {"cell": {"a": 5.868, "c": 14.35}, "sites": [["Cu", "9d", 0.5, 0, 0.5], ["Mg", "3a", 0, 0, 0], ["Fe", "6c", 0, 0, 0.3804], ["O", "6c", 0, 0, 0.2496], ["O", "18h", 0.1579, 0.8421, 0.0891]], "relaxed_in": "r²SCAN+U (U = 3 eV on Cu and 2.5 eV on Fe)", "starting_structure": "a calculated one, made by putting other elements into a structure from the Materials Project or the Crystallography Open Database and relaxing it with the learned potential PET-OMat"}, "values": {"plasma_frequency_eV": 1.45, "rms_fermi_velocity_1e5_m_per_s": 1.84, "resistivity_times_mean_free_path_1e-16_ohm_m2": 45.9, "lowest_plasma_frequency_eV": 1.29, "highest_plasma_frequency_eV": 1.72, "resistivity_times_mean_free_path_along_best_axis_1e-16_ohm_m2": 35.5, "resistivity_times_mean_free_path_along_worst_axis_1e-16_ohm_m2": 53.7, "spin_polarisation_of_current_percent": 100}, "ground_state": {"method": "r²SCAN+U", "program": "dft", "energy_above_hull_meV_per_atom": 60, "magnetic_order": "ferrimagnetic"}, "notes_on_the_results": {"notes": ["The plasma frequency is 1.29 eV in the ab plane and 1.72 along c, with a root mean square of 1.45.", "The resistivity times λ is 53.7 × 10⁻¹⁶ Ω m² in the ab plane and 35.5 along c, with a harmonic mean of 45.9.", "The mean plasma frequency is 1.45 eV for the majority spin and 0.00 eV for the minority spin, which add in squares. In these sums the two spins have 0.24 and 0.00 states per eV and atom. With one relaxation time, the current's spin polarisation is 100%, in favour of the majority spin.", "The remaining notes are on the crystal's structure and ground state.", "The crystal comes out as a metal with its U, which suits insulators: a U favours moments, and an order of charges or orbitals that would open a gap can be missed."]}, "run_times": {"this_property": ["r²SCAN+U single point with band energies, 3 runs (14 atoms, 676 k-points, spin-polarised): from 20 s (bands at 65 k-points) to 31 s (bands at 320 k-points) on 16 vCPUs (AMD EPYC), summing to 76 s.", "BoltzTraP2, band interpolation and Boltzmann transport, 2 runs (14 atoms, 3 bands): 3 s (65 irreducible k-points) and 3 s (146 irreducible k-points) on 4 vCPUs (AMD EPYC).", "Together these used 21 vCPU-minutes."]}}